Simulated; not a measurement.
{"formula": "BaCa3(CO3)4", "space_group": "R32", "property": "effective masses", "method": {"name": "r²SCAN without spin–orbit coupling or phonons, as the bare bands' conductivity masses, averaged over each edge's carriers at 300 K", "program": "The DFT code and BoltzTraP2 26.3.1", "known_error": "We have no test on bands as narrow as its holes', whose masses depend strongly on the functional, and whose real carriers often hop as small polarons, while in our tests the electrons' masses of 12 semiconductors were 8% off HSE06's."}, "notes": ["A carrier's mass is the harmonic mean over directions.", "The distance to the next band is the least at one k-point, among the states within 0.1 eV of the edge.", "A density-of-states mass gives the effective density of states at 300 K, and can lie under the conductivity mass where a band isn't parabolic.", "Coordinates of k are in the reciprocal axes of the conventional cell.", "The remaining notes are on the crystal's structure and ground state.", "The gap in r²SCAN is typically 20 to 30% too narrow, by our tests."], "values": {"electron_mass_mₑ": 1.6, "electron_masses_by_direction_mₑ": {"in the ab plane": 1.4, "along c": 2.7}, "electron_density_of_states_mass_mₑ": 2.6, "effective_density_of_conduction_states_at_300_K_per_cm3": 1.1e+20, "conduction_bottom_at": "near k = (0, 0, 0.6)", "distance_to_the_next_conduction_band_eV": 0.14, "hole_mass_mₑ": 5.3, "hole_masses_by_direction_mₑ": {"in the ab plane": 4.5, "along c": 8.7}, "hole_density_of_states_mass_mₑ": 4.3, "effective_density_of_valence_states_at_300_K_per_cm3": 2.2e+20, "valence_top_at": "Γ", "distance_to_the_next_valence_band_eV": 0.24}, "structure": {"cell": {"a": 10.248, "c": 8.893}, "sites": [["Ba", "3a", 0, 0, 0], ["Ca", "9d", 0.5388, 0, 0], ["C", "3b", 0, 0, 0.5], ["C", "9e", 0.4599, 0, 0.5], ["O", "9e", 0.5864, 0, 0.5], ["O", "9e", 0.8742, 0, 0.5], ["O", "18f", 0.003, 0.2089, 0.8165]], "relaxed_in": "r²SCAN", "starting_structure": "a calculated one from the Alexandria database"}, "ground_state": {"method": "r²SCAN", "program": "dft", "energy_above_hull_meV_per_atom": 21, "magnetic_order": "none"}, "run_times": {"this_property": ["r²SCAN single point with band energies, 2 runs (20 atoms, 54 k-points): 13 s (bands at 1 k-point) and 26 s (bands at 29 k-points) on 4 vCPUs (AMD EPYC).", "r²SCAN single point with band energies, 4 runs (20 atoms, 54 k-points): from 18 s (bands at 166 k-points) to 29 s (bands at 320 k-points) on 16 vCPUs (AMD EPYC), summing to 97 s.", "BoltzTraP2, band interpolation and Boltzmann transport (20 atoms, 7 bands, 332 irreducible k-points): 4 s on 4 vCPUs (Intel Xeon).", "Together these used 29 vCPU-minutes."]}}